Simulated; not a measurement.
{"formula": "Na6CoBr6Cl2", "space_group": "R-3m", "property": "orbital make-up of the electronic states", "method": {"name": "r²SCAN+U+rVV10 (U = 2.3 eV on Co), with Löwdin's projections of the states", "program": "our DFT code", "known_error": "In our tests on eleven compounds of Cr to Ni, VASP's U, which acts on other orbitals than our DFT code's, gave the d states 1 to 9 points more of the valence edge, in one made the lowest empty state another band's, and moved the d states' centre up by up to 0.4 eV and the anion's p down by up to 0.6 in the five where those were compared, while another choice of orbitals often changes a share by 10 to 60% of itself."}, "notes": ["Our DFT code projects the states on free atoms' orbitals, made orthogonal by Löwdin's method, and our own script averages over energy, so counts and shares are approximate.", "A shell's centre is the mean energy of the middle 80% of its filled states, over all its element's atoms, and its marks are the means around their 10% and 90% points. Its count includes its share of the bonds, so a formally empty shell has one too.", "Energies are from the valence-band top, and states are counted down to −12 eV, or −17 for Br 4p and Cl 3p. A shell may have gaps between its marks, so its centre is a mean and needn't be a level. Weight in a distant band can pull a mark far out, and the centre too.", "The U lowers the filled states of the shell that it acts on and raises the empty ones, so these figures depend on its size.", "The shares of the highest filled and the lowest empty state are means over any states that are degenerate with them. Those within 0.3 eV can differ, since a flatter band nearby can outweigh that state.", "The rest of the states lies in shells that aren't named, such as most elements' outer s, or in no orbital, as between the atoms. Most metals' empty p shells aren't projected on, so their neighbours' counts and shares take in part of that weight.", "These states are calculated without spin–orbit coupling, which would split Br 4p.", "The remaining notes are on the crystal's structure and ground state.", "In our tests on five chlorides and bromides, the gap in r²SCAN with a U was up to 1.5 eV too narrow.", "r²SCAN+U+rVV10 can choose the wrong magnetic order, or give one to a crystal that really has none.", "With a U, an order of the d orbitals can distort a crystal far more than it really does."], "caution": "The crystal's structure or ground state is in some doubt; see the notes after the results.", "values": {"filled_shells": {"Co 3d": {"electrons_per_atom": 7.3, "centre_eV": -3.15, "lower_mark_eV": -4.6, "upper_mark_eV": -0.7}, "Br 4p": {"electrons_per_atom": 5.7, "centre_eV": -1.37, "lower_mark_eV": -2.7, "upper_mark_eV": -0.5}, "Cl 3p": {"electrons_per_atom": 5.8, "centre_eV": -1.49, "lower_mark_eV": -2.3, "upper_mark_eV": -0.8}}, "shares_within_0.3_eV_of_the_valence_band_top_percent": {"Br 4p": 88, "Co 3d": 11, "the rest": 1}, "shares_within_0.3_eV_of_the_conduction_band_bottom_percent": {"Co 3d": 95, "Br 4p": 3, "the rest": 2}, "shares_of_the_highest_filled_state_percent": {"Br 4p": 89, "Co 3d": 10, "the rest": 1}, "shares_of_the_lowest_empty_state_percent": {"Co 3d": 95, "Br 4p": 2, "the rest": 2}}, "structure": {"cell": {"a": 8.14, "c": 19.834}, "sites": [["Na", "9d", 0.5, 0, 0.5], ["Na", "9e", 0.5, 0, 0], ["Co", "3a", 0, 0, 0], ["Br", "18h", 0.1535, 0.8465, 0.0765], ["Cl", "6c", 0, 0, 0.2499]], "relaxed_in": "r²SCAN+U+rVV10 (U = 2.3 eV on Co)", "starting_structure": "a calculated one, made by putting other elements into a structure from the Materials Project or the Crystallography Open Database and relaxing it with the learned potential PET-OMat"}, "ground_state": {"method": "r²SCAN+U+rVV10", "program": "our DFT code", "energy_above_hull_meV_per_atom": 18, "magnetic_order": "antiferromagnetic"}, "notes_on_the_results": {"notes": ["The remaining notes are on the crystal's structure and ground state.", "The crystal's structure is within 0.1 Å of space group Fm-3m.", "The crystal's relaxation began in space group Fm-3m with 15 atoms in the primitive cell, and didn't keep that symmetry.", "The spins lie 8.1 Å or more apart and hardly couple, so they would be paramagnetic at all but the lowest temperatures.", "The electrons with a U may settle in several states, and this is the lowest that a search found in this cell."]}, "run_times": {"this_property": ["Our DFT code, r²SCAN+U+rVV10 single point with density of states (30 atoms, 3×3×3 k-mesh, 245-point k-mesh for the density of states, spin-polarised): 2.3 min on 16 vCPUs (Intel Xeon)."]}}